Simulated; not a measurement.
{"formula": "AgCu2NbSe4", "space_group": "P-42m", "property": "point defect", "of": {"defect": "Cu on Nb's site"}, "method": {"name": "DD-RSH-CAM supercell at one k-point, with the atoms held where r²SCAN+rVV10 left them after a search in PBEsol, and corrected for its size", "program": "VASP 6.6.1, with our DFT code for the band gap and the permittivities, and pydefect 0.10.1 for the correction"}, "notes": ["Charges from +2 to −4 were calculated, in a supercell of 48 atoms whose images lie 10.0 Å apart. There, at one mean-value k-point, away from Γ, VASP relaxed 26 defect structures with PBEsol, and then, with r²SCAN+rVV10, the best at each charge that the defect held. A relaxation stops, often at its first step in the second functional, once it is predicted to gain under 4 meV more in the first or 8 meV in the second, and that gain is counted. One that runs out of steps may have up to 50 meV left. The size correction (after Kumagai and Oba) uses a static permittivity of 6.4 to 7.2 by axis.", "Each charge's spin was chosen at a k-point that splits degenerate levels, and in PBEsol unless another came close there, so a higher one may be the true one. Only the nearest neighbours are listed, so longer bonds may be left out.", "The remaining notes are on the crystal's structure and ground state.", "r²SCAN+rVV10 puts Cu's and Ag's filled d levels too high, so such a compound's gap is typically 0.6 to 1.1 eV too narrow, and can close."], "caution": "Some of these results are doubtful; see the notes after them.", "structure": {"cell": {"a": 5.649, "c": 6.034}, "sites": [["Ag", "1a", 0, 0, 0], ["Cu", "2f", 0.5, 0, 0.5], ["Nb", "1c", 0, 0, 0.5], ["Se", "4n", 0.2566, 0.2566, 0.274]], "relaxed_in": "r²SCAN+rVV10", "starting_structure": "a calculated one, made by putting other elements into a structure from the Materials Project or the Crystallography Open Database and relaxing it with the learned potential PET-OMat"}, "values": {"host_band_gap_eV": 2.47, "stable_charges": [1, 0, -1, -2, -3], "transition_levels": [{"charges": "+1/0", "above_valence_band_eV": 0.35, "below_conduction_band_eV": 2.12}, {"charges": "0/-1", "above_valence_band_eV": 0.94, "below_conduction_band_eV": 1.52}, {"charges": "-1/-2", "above_valence_band_eV": 1.6, "below_conduction_band_eV": 0.86}, {"charges": "-2/-3", "above_valence_band_eV": 2.36, "below_conduction_band_eV": 0.11}]}, "ground_state": {"method": "r²SCAN+rVV10", "program": "our DFT code", "energy_above_hull_meV_per_atom": 0, "magnetic_order": "none"}, "notes_on_the_results": {"notes": ["VASP then ran DD-RSH-CAM on seven of the defect's structures and on the perfect cell, with the atoms held. Those are the states that were stable in r²SCAN or might become so, with any other spin that lay lowest in PBEsol but that neither of the two could hold, and the hybrid hasn't tested any other charge. The valence-band top is the perfect cell's highest level, moved by r²SCAN's step from its k-point to the true top, and the gap of 2.5 eV is DD-RSH-CAM's by our DFT code. DD-RSH-CAM's share of exact exchange falls from 100% at short range to 15% at long range, which is the inverse of the crystal's electronic permittivity, and is half way between at 0.4 Å. Where a band edge is made of d levels whose shell isn't full, DD-RSH-CAM's gap can be far too wide: by 1 to 3 eV in the monoxides from MnO to NiO (Liu et al., 2020, J. Phys.: Condens. Matter 32, 015502). In our tests it is 0.7 eV too wide in TiO₂, whose shell is empty, and in LiCoO₂, whose cobalt has no moment, it is 6.5 eV where HSE06 gives 4.2. In our tests DD-RSH-CAM gives Cu₂O its measured gap, but makes those of CuCl, CuBr and CuI 0.5 to 0.8 eV too wide.", "As the Fermi level rises through the gap, the defect's charge goes from +1 to 0, then −1, then −2, then −3. (+1/0) lies 0.35 eV above the valence-band top and 2.12 eV below the conduction-band bottom. (0/−1) lies 0.94 eV above the valence-band top and 1.52 eV below the conduction-band bottom. (−1/−2) lies 1.60 eV above the valence-band top and 0.86 eV below the conduction-band bottom. (−2/−3) lies 2.36 eV above the valence-band top and 0.11 eV below the conduction-band bottom.", "Counting from the valence-band top, the study from r²SCAN+rVV10's energies, in HSE06's gap of 2.0 eV, has (+1/0) at 0.23 eV; (0/−1) at 0.83 eV; (−1/−2) at 1.66 eV. That puts (+1/0) 1.79 eV, (0/−1) 1.19 eV and (−1/−2) 0.36 eV below HSE06's conduction-band bottom.", "At a charge of −3, with one unpaired electron and 88% of the atoms' spin on one Cu, it has 4 Se at 2.52 to 2.63 Å, 4 Cu at 2.68 Å and 1 Ag at 2.77 Å, where Nb had 4 Se at 2.46 Å and 4 Cu at 2.82 Å. At a charge of −2, with two unpaired electrons and 44% of the atoms' spin on one Cu, it has 4 Se at 2.49 to 2.54 Å, 1 Ag at 2.69 Å and 4 Cu at 2.75 Å, where Nb had 4 Se at 2.46 Å and 4 Cu at 2.82 Å. At a charge of −1, with three unpaired electrons and 76% of the atoms' spin on four Se and one Cu, it has 4 Se at 2.46 Å, 4 Cu at 2.75 Å and 1 Ag at 2.92 Å, where Nb had 4 Se at 2.46 Å, 4 Cu at 2.82 Å and 1 Ag at 3.02 Å. At a charge of 0, with two unpaired electrons and 54% of the atoms' spin on one Cu and two Se, it has 4 Se at 2.43 Å, 4 Cu at 2.76 to 2.80 Å and 1 Ag at 2.94 Å, where Nb had 4 Se at 2.46 Å, 4 Cu at 2.82 Å and 1 Ag at 3.02 Å. At a charge of +1, with one unpaired electron and 52% of the atoms' spin on two Cu, it has 4 Se at 2.41 Å, 4 Cu at 2.75 to 2.79 Å and 1 Ag at 2.94 Å, where Nb had 4 Se at 2.46 Å, 4 Cu at 2.82 Å and 1 Ag at 3.02 Å.", "At a charge of +1, DD-RSH-CAM leaves a force of 1.0 eV/Å, net of any in the perfect cell, on an atom, so that state might gain up to some tenths of an eV by relaxing.", "Where Cu has a partly filled d or f shell, its levels are less sure, since its structures and spins come from semilocal functionals, and a hybrid too can misplace such a shell. That near the conduction-band bottom, and at so high a charge, (−2/−3) may not lie in the gap at all, given the error of the correction for the cell's size."], "on_the_method": {"known_error": "This sort of defect wasn't checked systematically, but donors' levels deeper than 0.1 eV were 0.4 eV from measured ones on average, and anion vacancies' 0.2 eV."}}, "run_times": {"this_property": ["Our DFT code, r²SCAN DFPT permittivity and Born charges with their ground state (8 atoms, 5×5×5 k-mesh, further k-points of its own for the field's response): 19 s on 16 vCPUs (AMD EPYC).", "Our DFT code, RPA@r²SCAN dielectric matrix at one q-point with its ground state (8 atoms, 2 k-points, 803 empty bands, 150 eV screening cutoff): 17 s on 16 vCPUs (Intel Xeon).", "Our DFT code, DD-RSH-CAM single point (8 atoms, 5×5×5 k-mesh): 1.7 min on 16 vCPUs (Intel Xeon).", "Our DFT code, DD-RSH-CAM's screened stand-in single point with band energies (8 atoms, 5×5×5 k-mesh, bands at 8 k-points): 5.2 min on 16 vCPUs (Intel Xeon).", "Our DFT code, r²SCAN single point, 2 runs (8 atoms): 7 s (48 k-points) and 19 s (192 k-points) on 4 vCPUs (AMD EPYC).", "Our DFT code, r²SCAN single point with band energies, 2 runs (8 atoms, 48 k-points): 14 s (bands at 20 k-points) and 38 s (bands at 41 k-points) on 4 vCPUs.", "Our DFT code, HSE06 single point with band energies (8 atoms, 5×5×5 k-mesh, bands at 7 k-points): 2.3 min on 16 vCPUs (Intel Xeon).", "Our DFT code, r²SCAN single point with band energies (8 atoms, 5×5×5 k-mesh, bands at 4 k-points): 8 s on 4 vCPUs (AMD EPYC).", "Our DFT code, r²SCAN DFPT Γ-point phonons, permittivity and Born charges with their ground state (8 atoms, 5×5×5 k-mesh, further k-points of its own for the field's response): 36 s on 16 vCPUs (Intel Xeon).", "pydefect, finite-size charge corrections, 33 runs: 2 to 3 s each on 4 vCPUs (AMD EPYC), summing to 75 s.", "Its runs, timed or not, include those on the perfect crystal, and the semilocal search for the defect's structures."]}}